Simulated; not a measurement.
{"formula": "Pt6Zn5Al", "space_group": "Immm", "property": "electric field gradients and quadrupole couplings", "method": {"name": "r²SCAN", "program": "dft", "known_error": "These runs use's own PAW data, which differ from the ground state's."}, "notes": ["The gradients are for atoms at rest. Vzz is the tensor's principal value of largest size. A coupling is the size of eQVzz/h, for the isotope's tabulated quadrupole moment Q (Stone, IAEA, INDC(NDS)-0833, 2021). A site's number counts its element's sites in the structure's order.", "Spin–orbit coupling is left out, which can move the gradients at and beside Pt. In our tests it moved some heavy elements' by next to nothing, and Bi's in Bi₂Se₃ by over half."], "caution": "Some of these results are doubtful; see the notes after them.", "values": {"sites": {"Pt1": {"Vzz_1e21_V_per_m2": 19.1, "asymmetry": 0.1, "Vzz_axis": "along b"}, "Pt2": {"Vzz_1e21_V_per_m2": 17.9, "asymmetry": 0.05, "Vzz_axis": "along b"}, "Zn1": {"Vzz_1e21_V_per_m2": -2.14, "asymmetry": 0.84, "isotope": "67Zn", "quadrupole_coupling_size_MHz": 6.32, "highest_NQR_line_MHz": 1.72}, "Zn2": {"Vzz_1e21_V_per_m2": -2.33, "asymmetry": 0.08, "isotope": "67Zn", "quadrupole_coupling_size_MHz": 6.86, "highest_NQR_line_MHz": 2.06}, "Zn3": {"Vzz_1e21_V_per_m2": -2.29, "asymmetry": 0.38, "isotope": "67Zn", "quadrupole_coupling_size_MHz": 6.75, "highest_NQR_line_MHz": 1.97}, "Al": {"Vzz_1e21_V_per_m2": -0.97, "asymmetry": 0.31, "isotope": "27Al", "quadrupole_coupling_size_MHz": 3.43, "highest_NQR_line_MHz": 1.01}}}, "structure": {"cell": {"a": 4.034, "b": 6.974, "c": 12.083}, "sites": [["Pt", "4g", 0, 0.2616, 0], ["Pt", "8l", 0, 0.2445, 0.3346], ["Zn", "2b", 0, 0.5, 0.5], ["Zn", "4i", 0, 0, 0.163], ["Zn", "4j", 0.5, 0, 0.3276], ["Al", "2c", 0.5, 0.5, 0]], "relaxed_in": "r²SCAN", "starting_structure": "a calculated one from the Alexandria database"}, "ground_state": {"method": "r²SCAN", "program": "dft", "energy_above_hull_meV_per_atom": 0, "magnetic_order": "none"}, "notes_on_the_results": {"notes": ["By Löwdin's projections in the DFT code, Pt1's d orbitals hold 9.23 electrons, and dxy + dx²−y² − (dxz + dyz)/2 − dz² is −0.06, with z along the axis of Vzz; Pt2's d orbitals hold 9.27 electrons, and dxy + dx²−y² − (dxz + dyz)/2 − dz² is −0.06, with z along the axis of Vzz. These counts move charge from anions to cations, so they compare only between sites with like neighbours, and to about 0.03 electron. A positive imbalance makes Vzz more positive, but uneven p orbitals, which aren't counted, often outweigh it.", "The gradient at Pt1 and Pt2 is what is left of large parts that cancel.", "At Zn1, Zn2, Zn3 and Al, a coarser mesh of k-points may change the gradient by up to a quarter, or by 0.04 × 10²¹ V/m² where it is small.", "We haven't compared a gradient at Pt1 and Pt2 with measurement, so the known error doesn't cover it.", "Where the asymmetry is near 1, Vzz's sign and axis say little."]}, "run_times": {"this_property": ["r²SCAN single point with electric field gradients (12 atoms, 1,080 k-points): 1.8 min on 4 vCPUs (Intel Xeon).", "r²SCAN single point with electric field gradients on a coarser k-mesh as a check (12 atoms, 480 k-points): 21 s on 4 vCPUs (Intel Xeon).", "r²SCAN single point (12 atoms, 480 k-points): 43 s on 4 vCPUs (AMD EPYC).", "Together these used 12 vCPU-minutes."]}}